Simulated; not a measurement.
{"formula": "Zr2Ag", "space_group": "C2/m", "property": "plasma frequency and Fermi velocity", "method": {"name": "r²SCAN", "program": "The DFT code and BoltzTraP2 26.3.1", "known_error": "In our tests on 28 metals, its plasma frequencies missed the measured ones by 13% in the median and were mostly too high, most of all in the magnets Fe and FeSn, at 1.7 and 2.6 times the measured."}, "notes": ["BoltzTraP2 interpolated the bands from 1171 irreducible k-points. The sums over the Fermi surface are at 300 K, without spin–orbit coupling. The plasma frequency is Drude's, unscreened. All electrons are taken to have one mean free path λ, which isn't calculated. Correlations that make electrons heavier are left out."], "values": {"plasma_frequency_eV": 3.07, "rms_fermi_velocity_1e5_m_per_s": 3.14, "resistivity_times_mean_free_path_1e-16_ohm_m2": 17.5, "lowest_plasma_frequency_eV": 2.61, "highest_plasma_frequency_eV": 3.33, "resistivity_times_mean_free_path_along_best_axis_1e-16_ohm_m2": 15.1, "resistivity_times_mean_free_path_along_worst_axis_1e-16_ohm_m2": 23.4}, "structure": {"cell": {"a": 12.146, "b": 3.299, "c": 6.578, "beta": 105.01}, "sites": [["Zr", "4i", 0.0206, 0, 0.2656], ["Zr", "4i", 0.3232, 0, 0.3822], ["Ag", "4i", 0.336, 0, 0.9402]], "relaxed_in": "r²SCAN", "starting_structure": "a calculated one from the Alexandria database"}, "ground_state": {"method": "r²SCAN", "program": "dft", "energy_above_hull_meV_per_atom": 81, "magnetic_order": "none"}, "notes_on_the_results": {"notes": ["The plasma frequency is 3.33 eV at 3° from c, 3.24 along b and 2.61 at 3° from the normal to the bc plane, with a root mean square of 3.07. On their own k-mesh, these sums have 0.78 states per eV and atom at the Fermi level.", "The resistivity times λ is 15.1 × 10⁻¹⁶ Ω m² along b, 16.0 along c and 23.4 normal to the bc plane, with a harmonic mean of 17.5.", "The remaining notes are on the crystal's structure and ground state.", "The crystal lies 81 meV per atom above another structure of this formula, a measured one (COD 1509570) in space group I4/mmm."]}, "run_times": {"this_property": ["r²SCAN single point with band energies (6 atoms, 392 k-points, bands at 162 k-points): 68 s on 4 vCPUs (Intel Xeon).", "r²SCAN single point with band energies, 4 runs (6 atoms, 392 k-points): from 9 s (bands at 481 k-points) to 16 s (bands at 320 k-points) on 16 vCPUs, summing to 46 s.", "BoltzTraP2, band interpolation and Boltzmann transport, 3 runs (6 atoms, 5 bands): from 3 s (162 irreducible k-points) to 9 s (1,171 irreducible k-points) on 4 vCPUs (AMD EPYC), summing to 16 s.", "Together these used 18 vCPU-minutes."]}}